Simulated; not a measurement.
{"formula": "RuSi", "space_group": "Pnma", "property": "orbital make-up of the electronic states", "method": {"name": "r²SCAN, with Löwdin's projections of the states", "program": "our DFT code", "known_error": "In our tests on 61 crystals, our DFT code and VASP agreed within 0.05 eV on a centre and 1 point on a share nine times in ten, but another choice of orbitals often changes a share by 10 to 60% of itself, and typically moves a centre by 0.1 eV, or by 0.3 for an early metal's d and 0.7 for a metal's p."}, "notes": ["Our DFT code projects the states on free atoms' orbitals, made orthogonal by Löwdin's method, and our own script averages over energy, so counts and shares are approximate.", "A shell's centre is the mean energy of the middle 80% of its filled states, over all its element's atoms, and its marks are the means around their 10% and 90% points. Its count includes its share of the bonds, so a formally empty shell has one too.", "Energies are from the Fermi level, and states are counted down to −12 eV, or −17 for Si 3p. A shell may have gaps between its marks, so its centre is a mean and needn't be a level. Weight in a distant band can pull a mark far out, and the centre too.", "Densities of states are of both spins, and are converged to about 5%, except beside narrow peaks and in dips. Those at the Fermi level are averaged over about 0.1 eV, so beside a steep edge they take in its tail.", "The rest of the states lies in shells that aren't named, such as most elements' outer s, or in no orbital, as between the atoms. Most metals' empty p shells aren't projected on, so their neighbours' counts and shares take in part of that weight."], "structure": {"cell": {"a": 5.733, "b": 2.963, "c": 6.323}, "sites": [["Ru", "4c", 0.0114, 0.25, 0.1963], ["Si", "4c", 0.1822, 0.25, 0.5533]], "relaxed_in": "r²SCAN", "starting_structure": "a calculated one from the Alexandria database"}, "values": {"filled_shells": {"Ru 4d": {"electrons_per_atom": 7.5, "centre_eV": -2.72, "lower_mark_eV": -5.8, "upper_mark_eV": -0.6}, "Si 3p": {"electrons_per_atom": 2.6, "centre_eV": -4.05, "lower_mark_eV": -8.1, "upper_mark_eV": -1.2}}, "states_at_the_fermi_level_per_eV_per_atom": 0.64, "mean_states_per_eV_per_atom_in_ranges_from_the_fermi_level": {"−1.5 to 0 eV": 0.81, "−0.3 to 0 eV": 0.77, "0 to 0.3 eV": 0.5, "0 to 1.5 eV": 0.32}, "shares_at_the_fermi_level_percent": {"Ru 4d": 79, "Si 3p": 15, "the rest": 6}, "states_at_the_fermi_level_per_eV_per_atom_of_its_element": {"Ru 4d": 1.02, "Si 3p": 0.19}}, "ground_state": {"method": "r²SCAN", "program": "our DFT code", "energy_above_hull_meV_per_atom": 83, "magnetic_order": "none"}, "notes_on_the_results": {"notes": ["Within 1.5 eV of the Fermi level the density of states, per eV and atom and averaged over about 0.1 eV, is highest (1.01) at −1.00 eV. Within 1.5 eV of the Fermi level it is lowest (0.23) at +1.00 eV.", "The remaining notes are on the crystal's structure and ground state.", "The crystal lies 83 meV per atom above another structure of this formula, one from the Materials Project in space group P2_13."]}, "run_times": {"this_property": ["Our DFT code, r²SCAN single point with density of states (8 atoms, 432 k-points, 2,904-point k-mesh for the density of states): 19 s on 16 vCPUs (AMD EPYC)."]}}